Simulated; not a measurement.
{"step": "CH3CHC* → CH2CHC* + H*", "face": "tetragonal MoSi₂(112)", "about": "Part of a network of reactions for the thermal atomic layer deposition of MoSi2 on itself. The slab was cut from the crystal at rev-vdW-DF2's lattice (a = 3.215, c = 7.867 Å), and is 8.3 Å thick, with its lowest 57% of atoms held and Si outermost. In rev-vdW-DF2 it had the lowest surface energy of 19 endings of 9 low-index faces that aren't polar, each in its smallest cell, at chemical potentials midway between those of the film's equilibria with its two neighbouring solids. In rev-vdW-DF2's tests of this slab with Cl, CO and an adatom, a finer k-mesh than the energies' moved an energy of adsorption by up to 0.02 eV (1.8%), a wider cell (where the site was the same) by 0.03 eV (2.3%), and more held layers by 0.09 eV (7.4%), where the percentages are of those energies' mean size. Its outer atoms shift off their symmetric places, in patterns that lie within 0.02 eV a cell of one another. The film is taken to be this form of the crystal, though it may grow in another, or be amorphous.", "method": "Plane-wave PAW DFT in our DFT code. rev-vdW-DF2 made the structures and vibrations, from starts that learned potentials proposed, and r²SCAN+rVV10, optB88-vdW and RPBE are single points on those structures. optB88-vdW is close kin to rev-vdW-DF2, so their agreement shows little, and RPBE has no dispersion, so it binds large fragments too weakly. A star marks what is adsorbed. Each fragment is alone in its cell on a clean face, where a film that grows is crowded and rough. Energies are electronic, with no zero-point energy unless they say so. The slab is Mo24Si60, with its lowest 48 atoms held, in a cell of 1.24 nm² by 25 Å, with a dipole correction. Its k-mesh is 2×2 shifted for structures and 3×3 for energies, which are extrapolated from a Gaussian smearing of 0.2 eV. Each energy had a search for lower electronic states. rev-vdW-DF2's also tested for a magnet, and the other methods have spin only where it found one. Wavenumbers are with the slab held still, so by the reduced mass the stretch of a bond to one of its atoms is too low, by up to about half where that atom is much the lighter. Reactants and products are each at their lowest found, and apart, from runs that aren't among those timed here. Atoms count as bonded within 1.22 times the sum of their covalent radii plus 0.1 Å, and hollows of different stacking aren't told apart.", "search": "The learned potential PET-MAD began 18 scans and 40 guesses with the bonds half made, and refined the lowest, which it also tried at 24 other places. Another learned potential climbed from 32 copies of the lowest tops. DFT tried 2 of the lowest paths, and a lower one may exist. Moves between sites and conformers are taken to be faster than the step. One calculator jumped between all these structures, which is the likely cause of any warning on its trajectory's energy.", "known_errors": ["Against 15 barriers of small molecules on Ru, Rh, Ir and NiAl, derived from measurements (three are those of functionals that match molecular beams, one of them RPBE), the mean absolute error was 0.41 eV (46% of the mean size) in rev-vdW-DF2, 0.50 (55%) in r²SCAN+rVV10, 0.35 (39%) in optB88-vdW and 0.16 (18%) in RPBE. On average rev-vdW-DF2 put the 7 from the gas 0.56 eV (77%) too low, the 5 splittings on the surface 0.29 eV (31%) too low and the 3 recombinations 0.28 eV (22%) too high. In rev-vdW-DF2, 29 differences between them of over 0.2 eV (0.87 on average) were 58% off, and 86% had the right sign. So rev-vdW-DF2 missed our pass mark (0.2 eV and 25%, with differences under 50% off and 85% right in sign). RPBE met it. Trends between faces are barely tested. No measured case had a halogen, a precursor or a large ligand, or was on Mo or a silicide.", "A random 162 steps were searched again on PET-MAD alone, about three times as hard and from another seed. In rev-vdW-DF2 its top was over 0.1 eV lower (about 14% of a typical barrier) in 24, and that much higher in 11. Only 10 of the lower ones were converged saddles that lead to the products, and those were at most 0.5 eV lower.", "As a test of the program alone, VASP made r²SCAN+rVV10 single points on the same structures for 1099 steps of smaller fragments without spin. Its barriers differed from our DFT code's by a mean 0.004 eV (0.6% of their mean size), and by at most 0.03."], "outcome": "The top is a saddle that was converged on DFT's forces, with a negative curvature along its mode. DFT relaxations from its two sides gave the structures before and after it. Those could stop at 0.05 eV/Å, so either may be a shelf and no true minimum.", "top_above_the_reactants_eV": {"rev-vdW-DF2": 0.64, "r²SCAN+rVV10": 0.67, "optB88-vdW": 0.62, "RPBE": 0.6, "range": "0.07 eV, 11% of their mean size (0.05 eV without RPBE)"}, "reaction_energy_eV": {"rev-vdW-DF2": -0.5, "r²SCAN+rVV10": -0.64, "optB88-vdW": -0.5, "RPBE": -0.5, "range": "0.14 eV, 26% of their mean size (0.14 eV without RPBE)", "signs": "agree"}, "rates": {"about": "By transition-state theory, at kT/h over the highest in free energy of the top and the two sides, with no tunnelling, diffusion or count of equivalent paths. Where two fragments meet, a constant is per site, and is to be multiplied by both coverages. The adsorbate's atoms vibrate harmonically on a rigid slab, with imaginary modes and those under 50 cm⁻¹ raised to that, which understates the entropy of what is loosely bound.", "°C": [200, 300, 400], "forward": {"rev-vdW-DF2_zero_point_change_to_the_top_eV": -0.16, "rev-vdW-DF2_prefactor_over_the_top_at_300_°C_per_s": "4.5e+12", "log10_rate_constant_per_s": {"rev-vdW-DF2": [7.5, 8.5, 9.2], "r²SCAN+rVV10": [7.2, 8.2, 8.9], "optB88-vdW": [7.7, 8.6, 9.3], "RPBE": [8.0, 8.9, 9.5], "range": [0.8, 0.7, 0.6], "range_without_RPBE": [0.5, 0.4, 0.4]}}, "backward": {"rev-vdW-DF2_zero_point_change_to_the_top_eV": -0.06, "rev-vdW-DF2_prefactor_over_the_top_at_300_°C_per_s": "2.0e+13", "log10_rate_constant_per_s": {"rev-vdW-DF2": [1.7, 3.8, 5.2], "r²SCAN+rVV10": [-0.1, 2.3, 4.0], "optB88-vdW": [1.9, 3.9, 5.4], "RPBE": [2.2, 4.2, 5.6], "range": [2.3, 1.9, 1.6], "range_without_RPBE": [2.0, 1.6, 1.4]}}}, "in_rev-vdW-DF2": {"apart": {"CH3CHC*": "C to 1 Mo and 2 Si; C to 1 Mo", "CH2CHC*": "C to 1 Mo and 2 Si; C to 1 Mo; C to 1 Si", "H*": "H to 1 Si"}, "along_the_path": {"before": {"eV_against_the_top_on_the_structures_mesh": -0.6, "parting_C4–H5_Å": 1.1, "bonded": "C to 1 Mo and 2 Si; C to 1 Mo"}, "top": {"eV_against_the_top_on_the_structures_mesh": 0.0, "parting_C4–H5_Å": 1.51, "bonded": "C to 1 Mo and 2 Si; H to 1 Si"}, "after": {"eV_against_the_top_on_the_structures_mesh": -0.48, "parting_C4–H5_Å": 3.19, "bonded": "C to 1 Mo and 2 Si; H to 1 Si"}}, "at_the_top": {"bonds_to_the_slab_Å": {"C1–Si(s)": [1.86, 1.86], "C1–Mo(s)": [2.43], "H5–Si(s)": [1.69]}, "own_bonds_Å": {"C1–C2": 1.42, "C2–H3": 1.1, "C2–C4": 1.39, "C4–H6": 1.1, "C4–H7": 1.09}, "bader_charge_e": -1.79, "bader_charges_e": {"C1": -1.57, "C2": 0.01, "H3": 0.01, "C4": -0.07, "H5": -0.23, "H6": 0.03, "H7": 0.03}, "work_function_eV": {"clean": 4.58, "with_it": 4.39}, "d_band_centre_of_the_bonded_atoms_when_clean_eV": -0.28, "largest_move_of_a_slab_atom_Å": 0.43, "wavenumbers_cm-1": "954i 121 205 276 314 357 437 673 698 795 922 996 1093 1161 1213 1291 1395 1497 2999 3006 3102", "structure_Å": "C1 0.00 0.00 0.73; C2 -0.55 -0.33 2.00; H3 -0.88 0.51 2.62; C4 -0.93 -1.60 2.42; H5 -2.25 -1.79 1.69; H6 -0.46 -2.48 1.97; H7 -1.28 -1.73 3.45; Mo(s) -1.50 -0.10 -1.19; Si(s) 0.98 -1.06 -0.44; Si(s) 0.05 1.74 0.06; Si(s) -2.91 -1.78 0.14"}}, "doubts": ["Some of these results are doubtful; see the notes after them."], "notes_on_the_results": {"doubts": ["CH3CHC* moves distant atoms of the slab by up to 0.44 Å, so its energy may include a change of the face itself."]}, "run_times": ["a search for a fragment's poses with the learned potential PET-MAD (91 atoms): 1,022 s on 16 vCPUs (AMD EPYC).", "a search for a step's saddles with the learned potential PET-MAD (91 atoms): 1,390 s on 16 vCPUs (AMD EPYC).", "rev-vdW-DF2 search for a saddle and its ends in our DFT code, with the learned potential PET-MAD choosing the steps (91 atoms): 907 s on 16 vCPUs (AMD EPYC).", "rev-vdW-DF2 relaxation of a slab in our DFT code (84 atoms): 23 s on 16 vCPUs (AMD EPYC).", "rev-vdW-DF2 single point on a slab in our DFT code, with a search for lower electronic states, 3 runs (84 to 91 atoms): 16 to 233 s each on 16 vCPUs (AMD EPYC).", "r²SCAN+rVV10 single point on a slab in our DFT code, with a search for lower electronic states, 2 runs (84 to 91 atoms): 92 to 161 s each on 16 vCPUs (AMD EPYC).", "optB88-vdW single point on a slab in our DFT code, with a search for lower electronic states, 2 runs (84 to 91 atoms): 29 to 52 s each on 16 vCPUs (AMD EPYC).", "RPBE single point on a slab in our DFT code, with a search for lower electronic states, 2 runs (84 to 91 atoms): 36 to 41 s each on 16 vCPUs (AMD EPYC).", "searches for saddles and their ends with a learned potential, and not DFT (91 atoms): 24 s on one shared H100.", "rev-vdW-DF2 force constants of an adsorbate by finite differences in our DFT code, 2 runs (91 atoms): 303 to 317 s each on 16 vCPUs (AMD EPYC, Intel Xeon)."]}